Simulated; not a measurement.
{"formula": "TlCu2ICl2", "space_group": "P2_1/m", "property": "band gap", "method": {"name": "HSE06, without phonons or spin–orbit coupling, but for the values that name the coupling", "program": "dft", "known_error": "In our tests on ten halides of Tl or Pb, HSE06 without spin–orbit coupling missed the measured gap by 0.3 eV on average, either way."}, "notes": ["The change that spin–orbit coupling makes to the gap is from HSE06 made self-consistent with it.", "In our tests on five halides of Tl or Pb, HSE06's gap with the coupling was 0.4 to 1.0 eV narrower than the measured one.", "Coordinates of k are in the reciprocal axes of the conventional cell."], "structure": {"cell": {"a": 7.341, "b": 5.221, "c": 8.186, "beta": 110.47}, "sites": [["Tl", "2e", 0.1705, 0.25, 0.3577], ["Cu", "4f", 0.3916, 0.5017, 0.8409], ["I", "2e", 0.7238, 0.25, 0.9263], ["Cl", "2e", 0.1106, 0.25, 0.7106], ["Cl", "2e", 0.6182, 0.25, 0.4016]], "relaxed_in": "r²SCAN+rVV10", "starting_structure": "a calculated one, made by putting other elements into a structure from the Materials Project or the Crystallography Open Database and relaxing it with the learned potential PET-OMat"}, "values": {"band_gap_eV": 3.31, "gap_type": "direct", "valence_top_at": "zone-boundary point k = (0, 0, 0.5)", "conduction_bottom_at": "zone-boundary point k = (0, 0, 0.5)", "least_direct_gap_eV": 3.31, "band_gap_with_spin_orbit_eV": 3.13, "least_direct_gap_with_spin_orbit_eV": 3.13}, "ground_state": {"method": "r²SCAN+rVV10", "program": "dft", "energy_above_hull_meV_per_atom": 0, "band_gap_eV": 2.33, "band_gap_with_spin_orbit_eV": 2.18, "magnetic_order": "none"}, "run_times": {"this_property": ["HSE06 single point with band energies, 2 runs (12 atoms): 33 s (18 k-points, bands at 2 k-points) and 58 s (45 k-points, bands at 10 k-points) on 16 vCPUs (Intel Xeon).", "HSE06+SOC single point with band energies (12 atoms, 18 k-points, bands at 2 k-points): 1.9 min on 32 vCPUs (Intel Xeon).", "Together these used 85 vCPU-minutes."]}}